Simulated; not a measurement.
{"formula": "Cs2KAlCl6", "space_group": "Fm-3m", "property": "band gap", "method": {"name": "HSE06, without phonons or spin–orbit coupling, but for the values that name the coupling", "program": "dft"}, "values": {"band_gap_eV": 6.22, "gap_type": "direct", "valence_top_at": "Γ", "conduction_bottom_at": "Γ", "least_direct_gap_eV": 6.22, "band_gap_with_spin_orbit_eV": 6.19}, "structure": {"cell": {"a": 10.535}, "sites": [["Cs", "8c", 0.25, 0.25, 0.25], ["K", "4a", 0, 0, 0], ["Al", "4b", 0.5, 0.5, 0.5], ["Cl", "24e", 0.2789, 0, 0]], "relaxed_in": "r²SCAN+rVV10", "starting_structure": "a calculated one from the Open Quantum Materials Database"}, "ground_state": {"method": "r²SCAN+rVV10", "program": "dft", "energy_above_hull_meV_per_atom": 0, "band_gap_eV": 5.52, "magnetic_order": "none"}, "notes_on_the_results": {"notes": ["The gap with spin–orbit coupling is HSE06's, less the 0.03 eV that the coupling takes from the gap in r²SCAN on this structure."], "on_the_method": {"known_error": "In our tests on 19 halides to which it gave over 6 eV, HSE06 was 2 eV narrower than the measured gap on average."}}, "run_times": {"this_property": ["HSE06 single point with band energies (10 atoms, 16 k-points, bands at 2 k-points): 6 s on 16 vCPUs (AMD EPYC).", "r²SCAN single point, 2 runs (10 atoms): 3 s (3×3×3 k-mesh) and 4 s (5×5×5 k-mesh) on 4 vCPUs (AMD EPYC).", "r²SCAN single point with band energies, 2 runs (10 atoms, 3×3×3 k-mesh): 3 s (bands at 2 k-points) and 5 s (bands at 20 k-points) on 4 vCPUs (AMD EPYC).", "r²SCAN+SOC single point with band energies (10 atoms, 3×3×3 k-mesh, with a search for the band edges over many further k-points): 5 s on 16 vCPUs (AMD EPYC).", "Together these used 3.9 vCPU-minutes.", "Of these, the runs added for a study of the band edges with spin–orbit coupling (methods run: r²SCAN, r²SCAN+SOC) used 2.3 vCPU-minutes.", "A calculation may also rest on runs that weren't added for it."]}}